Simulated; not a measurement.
{"formula": "Gd3YO6", "space_group": "Cmc2_1", "property": "lattice thermal conductivity", "of": {"temperature_K": 300}, "method": {"name": "harmonic phonons by finite displacements in r²SCAN", "program": "Our DFT code for the forces and phonopy 4.13 for the interpolation, with our own scripts for the force constants and sums", "known_error": "In our tests of r²SCAN, 11 of 136 crystals with a measured structure had an imaginary mode, and in 7 crystals whose lowest mode was at 20i to 73i cm⁻¹, VASP's lay within 9 cm⁻¹ of it."}, "notes": ["Its magnetic state has less symmetry than its space group, as has any distortion that comes with it, which can split modes, and where it makes two kinds of one named point, the softer is listed.", "The remaining notes are on the crystal's structure and ground state.", "The gap in r²SCAN is typically 20 to 30% too narrow, by our tests.", "r²SCAN can choose the wrong magnetic order, or give one to a crystal that really has none."], "caution": "Some of these results are doubtful; see the notes after them.", "values": {"conductivity_W_per_m_K": null}, "structure": {"cell": {"a": 9.054, "b": 11.255, "c": 5.751}, "sites": [["Gd", "4a", 0, 0.1023, 0], ["Gd", "8b", 0.2008, 0.3876, 0.0547], ["Y", "4a", 0, 0.3372, 0.567], ["O", "4a", 0, 0.2774, 0.2086], ["O", "4a", 0, 0.484, 0.8416], ["O", "8b", 0.1609, 0.2411, 0.7661], ["O", "8b", 0.162, 0.0173, 0.273]], "relaxed_in": "r²SCAN", "starting_structure": "a calculated one from the Alexandria database"}, "ground_state": {"method": "r²SCAN", "program": "our DFT code", "energy_above_hull_meV_per_atom": 82, "magnetic_order": "antiferromagnetic", "kind_of_order_is_decided_in_this_method": false}, "notes_on_the_results": {"notes": ["No conductivity was calculated, since the Boltzmann equation needs every phonon to be real.", "There are imaginary modes at 1 of the 6 wavevectors that were calculated. The lowest calculated mode is 37i cm⁻¹ at Γ. It has 43% of its kinetic energy on Gd, 40% on Y and 17% on O. Y moves furthest. So the crystal would distort at 0 K, unless zero-point motion prevents it. Heat can make such a structure stable, which harmonic phonons can't show.", "The remaining notes are on the crystal's structure and ground state.", "Another structure of this formula, one from the Materials Project in space group R-3, lies 67 meV per atom below the crystal.", "The magnetic order is undecided, since the lowest states are too close to rank with confidence."]}, "run_times": {"this_property": ["Our DFT code, r²SCAN single point, 274 runs (spin-polarised): from 22 s (20 atoms, 48 k-points) to 1.9 min (40 atoms, 24 k-points) on 16 vCPUs, summing to 3.7 h.", "Our DFT code, PBEsol single point (20 atoms, 36 k-points, spin-polarised): 36 s on 4 vCPUs (AMD EPYC).", "Our DFT code, PBEsol single point (20 atoms, 160 k-points, spin-polarised): 44 s on 16 vCPUs (AMD EPYC).", "Our DFT code, PBEsol relaxation (20 atoms, 36 k-points, spin-polarised, 7 steps): 24 s on 16 vCPUs (AMD EPYC).", "Our DFT code, PBEsol single point with band energies, 2 runs (20 atoms, 160 k-points, spin-polarised): 55 s (bands at 49 k-points) and 78 s (bands at 134 k-points) on 16 vCPUs (AMD EPYC).", "Our DFT code, PBEsol DFPT permittivity and Born charges with their ground state (20 atoms, 36 k-points, further k-points of its own for the field's response, spin-polarised): 95 s on 16 vCPUs (AMD EPYC).", "phonopy, phonon spectrum and thermal properties from given force constants (20 atoms): 13 s on 4 vCPUs (Intel Xeon).", "phonopy, phonon density of states from given force constants (20 atoms): 4 s on 4 vCPUs (Intel Xeon).", "Together these used 61 vCPU-hours."]}}